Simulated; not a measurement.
{"formula": "YMnO3", "space_group": "P6_3cm", "property": "the paramagnet's gap, local moments and mass enhancement, from its d electrons' repulsion", "method": {"name": "DFT+DMFT, starting from the crystal as relaxed in r²SCAN+U (U = 1.7 eV on Mn)", "program": "w2dynamics 1.1.5; Quantum ESPRESSO 7.5; TRIQS 4.0.2", "settings": {"double_counting": "following", "bands": "pbesol", "kelvin": 600, "anion_u": true}, "run_in": "PBEsol+DMFT at 600 K", "by_quantity": ["band gap: PBEsol+DMFT at 600 K, paramagnetic"], "in_general": "Dynamical mean-field theory solves open d shells' density–density repulsion by quantum Monte Carlo, without magnetic order, spin–orbit coupling or correlations between atoms. It starts from DFT, with a fixed U lowering anions' p levels. U is from linear response (±0.5 eV), and J 70% of the atom's. Gaps are mostly within 1 eV of measurement (Fe₂O₃'s is nearly doubled), γ within about threefold. Some Mott insulators stay metallic. This calculation starts from PBEsol's bands. In our tests its gaps on r²SCAN's and PBEsol's bands differed by up to about 0.8 eV, either way. On r²SCAN's its γ was lower in 9 of 10 metals, typically by 15%, and so further below measurement in 8. On r²SCAN's bands over a third of the high-spin oxides of Mn, Fe and Co didn't settle, and so got no values. On PBEsol's, the fluoride MnF₂'s gap is 2 to 4 eV too narrow. Quantum ESPRESSO gives the bands and U. TRIQS gives the orbitals and lattice sums, and w2dynamics the Monte Carlo, which TRIQS repeats. Our own scripts run the loop, fit the self-energy, and derive gaps, masses and γ.", "caveats": ["A broad band may give none, though it holds many states. The gap is found from a self-energy that is continued from imaginary frequencies, so gaps that differ by under about 0.4 eV may differ only by noise.", "Hund's coupling, the double counting and the use of a U on anions were chosen here to suit measured gaps, masses and heat capacities, perhaps including this crystal's."]}, "notes": ["DFT+DMFT of the paramagnet at 600 K, by w2dynamics and TRIQS on Quantum ESPRESSO's PBEsol bands without spin. The p levels are lowered by a fixed U, from linear response in other compounds: 8 eV on O. The d shells have U from linear response and J at 70% of the free atom's: 6.8 and 0.76 eV for Mn."], "values": {"paramagnet's_state_by_DMFT_(insulator_semimetal_bad_metal_damped_metal_or_Fermi_liquid)": "insulator", "paramagnet's_gap_by_DMFT_in_eV": 1.5, "magnetic_ions'_share_of_the_states_at_the_poorer_edge_of_the_gap_by_DMFT_taken_as_0_if_there_is_no_gap_or_a_wide_band_sets_it_in_%": 61, "mass_enhancement_by_DMFT": null, "electronic_heat_capacity_coefficient_γ_by_DMFT_per_formula_unit_in_mJ/(mol_K²)": null, "paramagnet's_largest_lasting_local_moment_along_one_axis_by_DMFT_in_μB": 3.9, "largest_instantaneous_local_moment_along_one_axis_by_DMFT_in_μB": 4.0}, "structure": {"cell": {"a": 6.138, "c": 11.446}, "sites": [["Y", "2a", 0, 0, 0], ["Y", "4b", "1/3", "2/3", 0.044], ["Mn", "6c", 0.3338, 0, 0.2753], ["O", "2a", 0, 0, 0.2986], ["O", "4b", "1/3", "2/3", 0.2561], ["O", "6c", 0.3066, 0, 0.1122], ["O", "6c", 0.3596, 0, 0.4383]], "relaxed_in": "r²SCAN+U (U = 1.7 eV on Mn)", "starting_structure": "a measured one from the Crystallography Open Database"}, "notes_on_the_results": {"notes": ["The paramagnet is an insulator, with a gap of 1.5 eV, where the bands have none. In their nearest 0.5 eV, the main bodies of states are 61% Mn d on the filled side and 65% Mn d on the empty one.", "Mn's d shell holds 4.70 electrons with its share of the bonds (5.13 in the bands), and that number fluctuates by ±0.66. Electrons in each orbital, lowest level first (x lies along a, and z at right angles to a and b): dyz 1.05; dxz 1.05; dx²−y² 1.04; dxy 1.05; dz² 0.51.", "Mn's moment is 4.00 μB at any instant, as a root mean square along one axis, and 3.92 μB of that lasts rather than being screened. Its d states peak at about −1.8, +1.2 and +2.7 eV from the middle of the gap. Peaks that lie over 1 eV away are rough, and may merge. A broad band may give none, though it holds many states. The gap is found from a self-energy that is continued from imaginary frequencies, so gaps that differ by under about 0.4 eV may differ only by noise."], "on_the_method": {"caveats": ["Its ground state is ferrimagnetic by opposed spins, unequal in size or number, on sites that are all alike in the starting structure."]}}, "run_times": {"this_calculation": ["Quantum ESPRESSO, DFPT@PBEsol linear-response Hubbard U with its ground state (30 atoms, 1 perturbed atom, coarse k- and q-meshes): 12 min on 16 vCPUs (AMD EPYC)."]}}